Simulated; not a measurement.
{"formula": "LaNiZn", "space_group": "C2/m", "property": "plasma frequency and Fermi velocity", "method": {"name": "r²SCAN", "program": "The DFT code and BoltzTraP2 26.3.1", "known_error": "In our tests on 28 metals, its plasma frequencies missed the measured ones by 13% in the median and were mostly too high, most of all in the magnets Fe and FeSn, at 1.7 and 2.6 times the measured."}, "notes": ["BoltzTraP2 interpolated the bands from 4122 irreducible k-points. The sums over the Fermi surface are at 300 K, without spin–orbit coupling. The plasma frequency is Drude's, unscreened. All electrons are taken to have one mean free path λ, which isn't calculated. Correlations that make electrons heavier are left out."], "values": {"plasma_frequency_eV": 3.26, "rms_fermi_velocity_1e5_m_per_s": 3.63, "resistivity_times_mean_free_path_1e-16_ohm_m2": 18.4, "lowest_plasma_frequency_eV": 2.83, "highest_plasma_frequency_eV": 3.52, "resistivity_times_mean_free_path_along_best_axis_1e-16_ohm_m2": 16.9, "resistivity_times_mean_free_path_along_worst_axis_1e-16_ohm_m2": 22.0}, "structure": {"cell": {"a": 11.343, "b": 4.288, "c": 5.108, "beta": 100.26}, "sites": [["La", "4i", 0.1185, 0, 0.3105], ["Ni", "4i", 0.2085, 0, 0.8686], ["Zn", "4i", 0.3996, 0, 0.1917]], "relaxed_in": "r²SCAN", "starting_structure": "a calculated one from the Open Quantum Materials Database"}, "ground_state": {"method": "r²SCAN", "program": "dft", "energy_above_hull_meV_per_atom": 0, "magnetic_order": "none"}, "notes_on_the_results": {"notes": ["The plasma frequency is 3.52 eV at 28° from the normal to the ab plane, 3.39 along b and 2.83 at 6° from [10−1], with a root mean square of 3.26. On their own k-mesh, these sums have 0.63 states per eV and atom at the Fermi level.", "The resistivity times λ is 16.9 × 10⁻¹⁶ Ω m² along b, 17.0 at 20° from the normal to the ab plane and 22.0 at 2° from [10−1], with a harmonic mean of 18.4."]}, "run_times": {"this_property": ["r²SCAN single point with band energies, 8 runs (6 atoms, 405 k-points): from 9 s (bands at 189 k-points) to 26 s (bands at 2,061 k-points) on 16 vCPUs (AMD EPYC), summing to 2.1 min.", "BoltzTraP2, band interpolation and Boltzmann transport, 3 runs (6 atoms, 4 bands): from 4 s (189 irreducible k-points) to 10 s (1,357 irreducible k-points) on 4 vCPUs (AMD EPYC), summing to 19 s.", "BoltzTraP2, band interpolation and Boltzmann transport (6 atoms, 4 bands, 4,122 irreducible k-points): 2.7 min on 32 vCPUs (AMD EPYC).", "Together these used 2.0 vCPU-hours."]}}